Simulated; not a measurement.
{"material": "I4₁/amd Mo₂N(001) on Pa-3 CuS₂(100)", "family": "joints between two conductors", "design": {"substrate": "CuS2", "film": "Mo2N", "fit": 1}, "method": "One abrupt interface between two stoichiometric slabs in vacuum, at 0 K, with the film strained to the substrate. Indices are on the axes of each space group's standard setting. Each crystal was relaxed beforehand in r²SCAN+rVV10 in VASP. The learned potential PET-MAD ranked its faces and endings, and with D3 chose the arrangement, and but for magnetic metals and some other magnets set the film's thinning and inner displacements and each slab's far face, which DFT holds as they are. r²SCAN+rVV10 in our DFT code (PAW, 480 eV, dipole correction) relaxed up to 6 Å on each side of the interface, and the same atoms of each slab alone, for up to three pairs of endings. The values are those of the pair with the highest work of separation less the cost of its two cuts, which is the potential's less what the bare slabs gain in DFT.", "check_against_measurements": {"summary": "The works were compared with published values for 30 pairs. The 6 pairs of solid elements, whose values rest on estimated surface energies, were 0.27 J/m² off (root mean square), but the 24 of a metal on a carbide, nitride or boride, mostly measured as liquid drops and then raised by 28% (the median by which the solid metals' calculated surface energies exceed their liquids' measured surface tensions), were 1.3 J/m² too high on average, and their differences hardly beat predicting none (1.15 against 1.26 J/m²). The work functions of 41 faces, nearly all of elements, were 0.31 eV off, and 0.11 eV too low on average. Works between other compounds, and the distance, are unchecked. About a fifth of the library was added after this comparison: most of its magnets, ordered alloys and semimetals, every crystal of over 24 atoms, and those with Pr, Nd or a noble gas.", "properties": {"work of separation": {"bar": "missed, with an error in a change of 1.18 J/m², against a bar of 0.45 and 1.44 for predicting no change", "least_change_taken_as_resolved": "1.45 J/m²"}, "contact potential": {"bar": "missed, with an error in a change of 0.41 eV, against a bar of 0.30 and 0.82 for predicting no change", "least_change_taken_as_resolved": "0.45 eV"}}}, "warnings": ["Nothing tests how far the two crystals would react in time, or whether this interface could be grown. Other faces, endings or oxygen contents can give very different values."], "caution": "Some of these results are doubtful; see the notes after them.", "substrate": {"formula": "CuS2", "space_group": "Pa-3", "lattice_lengths_A": [5.761, 5.761, 5.761], "face": "(100)", "cells_in_the_ending": 1, "outer_planes_before_relaxing": "S₂, Cu₂ at 0.6 Å, S₂ at 1.2 Å, S₂ at 2.9 Å", "on_the_relaxed_bare_face": "each element's outermost atom lies at a depth of 0.0 Å for S and 0.7 Å for Cu", "bare_work_function_eV": 5.3}, "film": {"formula": "Mo2N", "space_group": "I4_1/amd", "lattice_lengths_A": [4.255, 4.255, 7.913], "face": "(001)", "cells_in_the_ending": 1, "outer_planes_before_relaxing": "Mo₂N, Mo₂N at 2.1 Å", "on_the_relaxed_bare_face": "each element's outermost atom lies at a depth of 0.0 Å for N and 0.4 Å for Mo", "note": "The lattice lengths are the unstrained crystal's, and the bare levels the strained film's.", "bare_work_function_eV": 3.83}, "fit": "2 cells of Mo₂N(001) on 1 of CuS₂(100), with [1-10] along [010], in 33.2 Å² and 60 atoms; the film is strained by −4.3% and −4.3% in the plane and +7.1% along its normal", "values": {"work_of_separation_J_per_m2": 2.28, "shortest_distance_across_A": 2.4, "contact_potential_eV": -1.47}, "standard_errors": {}, "definitions": {"work_of_separation_J_per_m2": "The energy to part the interface into two relaxed slabs, with the film still strained.", "shortest_distance_across_A": "The shortest distance between an atom of the substrate and one of the film.", "contact_potential_eV": "The film's work function less the substrate's, on the bare faces that join."}, "search": ["the learned potential PET-MAD, with D3's dispersion, relaxed 32 placings, and has a work of separation of 2.55 J/m² for this one", "CuS₂ ends, before relaxing and in one cell of its face, in S₂, Cu₂ at 0.6 Å, S₂ at 1.2 Å, S₂ at 2.9 Å", "Mo₂N ends, before relaxing and in one cell of its face, in Mo₂N, Mo₂N at 2.1 Å"], "other_endings": [], "bonding": "shortest distance across 2.40 Å (Mo–S, the film's atom first); contacts within 1.17 times their covalent radii and 0.7 Å of both atoms' shortest: Mo–S 18.1 per nm² at 2.40–2.60 Å, Mo–Cu 6.0 per nm² at 3.08–3.21 Å", "structure": {"cell_A": [[5.761, 0.0, 0.0], [0.0, 5.761, 0.0], [0.0, 0.0, 35.84]], "symbols": "S S Cu Cu S S S S Cu Cu S S S S Cu Cu S S S S Cu Cu S S Mo N Mo Mo N Mo Mo N Mo Mo N Mo Mo N Mo Mo N Mo Mo N Mo Mo N Mo Mo N Mo Mo N Mo Mo N Mo Mo N Mo", "substrate_atoms": 24, "positions_from_the_learned_potential_A": [[3.49, 3.61, 6.53], [5.15, 0.73, 6.53], [5.65, 2.95, 7.32], [2.98, 0.07, 7.33], [2.28, 2.37, 7.6], [0.6, 5.25, 7.6], [3.48, 5.16, 9.51], [5.16, 2.27, 9.51], [0.02, 5.76, 10.01], [2.85, 2.88, 10.01], [2.29, 0.59, 10.63], [0.59, 3.47, 10.63], [3.5, 3.49, 12.44], [5.19, 0.55, 12.36], [0.03, 2.84, 12.94], [2.88, 0.0, 12.81], [2.35, 2.23, 13.56], [0.66, 5.15, 13.51], [3.66, 4.91, 16.3], [5.2, 2.14, 15.22], [5.68, 5.62, 15.64], [3.03, 2.84, 15.71], [2.01, 1.27, 17.16], [0.61, 3.48, 16.26], [1.98, 4.19, 28.92], [3.4, 5.64, 29.31], [1.97, 1.33, 28.94], [0.53, 5.64, 27.15], [1.96, 4.2, 26.87], [0.52, 2.76, 27.02], [1.97, 1.32, 24.79], [0.53, 5.64, 25.0], [1.97, 4.2, 24.72], [3.4, 5.64, 22.91], [1.97, 1.32, 22.63], [3.4, 2.77, 22.86], [1.96, 4.2, 20.63], [3.41, 5.65, 20.79], [1.98, 1.33, 20.5], [0.55, 5.69, 18.66], [1.98, 4.23, 18.58], [0.6, 2.74, 18.64], [4.86, 1.31, 28.92], [0.52, 2.76, 29.31], [4.85, 4.21, 28.94], [3.41, 2.76, 27.15], [4.84, 1.31, 26.87], [3.4, 5.64, 27.02], [4.85, 4.2, 24.79], [3.41, 2.76, 25.0], [4.85, 1.32, 24.72], [0.53, 2.76, 22.91], [4.85, 4.2, 22.65], [0.55, 5.63, 22.86], [4.84, 1.32, 20.5], [0.52, 2.74, 20.8], [4.87, 4.21, 20.52], [3.4, 2.76, 18.65], [4.87, 1.36, 18.35], [3.43, 5.67, 18.6]], "relaxed_positions_A": [[3.49, 3.61, 6.53], [5.15, 0.73, 6.53], [5.65, 2.95, 7.32], [2.98, 0.07, 7.33], [2.28, 2.37, 7.6], [0.6, 5.25, 7.6], [3.48, 5.16, 9.51], [5.16, 2.27, 9.51], [0.02, 5.76, 10.01], [2.85, 2.88, 10.01], [2.29, 0.59, 10.63], [0.59, 3.47, 10.63], [3.49, 3.48, 12.4], [5.2, 0.56, 12.36], [0.04, 2.86, 12.93], [2.89, 0.02, 12.8], [2.35, 2.25, 13.56], [0.67, 5.16, 13.51], [3.72, 4.92, 16.41], [5.2, 2.2, 15.21], [5.72, 5.68, 15.64], [2.96, 2.9, 15.7], [2.0, 1.3, 17.19], [0.64, 3.52, 16.28], [2.02, 4.26, 29.0], [3.44, 5.71, 29.39], [2.01, 1.4, 29.02], [0.57, 5.71, 27.23], [2.0, 4.26, 26.95], [0.56, 2.83, 27.1], [2.01, 1.39, 24.87], [0.57, 5.71, 25.08], [2.01, 4.27, 24.8], [3.45, 5.71, 23.04], [2.01, 1.39, 22.68], [3.44, 2.83, 22.92], [2.01, 4.26, 20.73], [3.46, 5.71, 20.9], [2.0, 1.38, 20.54], [0.58, 5.73, 18.78], [1.99, 4.26, 18.68], [0.6, 2.78, 18.69], [4.9, 1.38, 29.0], [0.56, 2.83, 29.39], [4.89, 4.28, 29.02], [3.45, 2.83, 27.23], [4.88, 1.38, 26.95], [3.44, 5.71, 27.1], [4.89, 4.27, 24.87], [3.45, 2.83, 25.08], [4.89, 1.39, 24.8], [0.57, 2.82, 23.04], [4.89, 4.26, 22.69], [0.57, 5.69, 22.91], [4.87, 1.39, 20.59], [0.55, 2.81, 20.89], [4.9, 4.27, 20.53], [3.44, 2.81, 18.74], [4.89, 1.39, 18.46], [3.46, 5.68, 18.67]], "largest_force_eV_per_A": 0.063}, "notes_on_the_results": {"warnings": ["The joined cell has rearranged, moving an atom of S in CuS₂ by 1.3 Å, and another search could end elsewhere.", "The crystals have begun to react or mix, and the values include that. These atoms have lost at least half of their shortest bonds to their own crystal, and are bonded to the other: 2 S of CuS₂ (from S to Mo)."]}, "run_times": ["structure search with the learned potential PET-MAD and D3 (60 atoms): 115 s on 16 vCPUs (AMD EPYC).", "r²SCAN+rVV10 relaxation of a slab in our DFT code, 3 runs (24 to 60 atoms): 24 to 248 s each on 16 vCPUs (AMD EPYC).", "r²SCAN+rVV10 single point of a slab in our DFT code, 3 runs (24 to 60 atoms): 19 to 65 s each on 16 vCPUs (AMD EPYC)."]}